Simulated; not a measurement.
{"formula": "Cu2AuAsS4", "space_group": "I-42m", "property": "optical response and colour of a metal", "method": {"name": "r²SCAN", "program": "dft", "known_error": "In our tests on 21 metals, its reflectance near 633 nm missed the measured one by 4 percentage points in the median, but by 19 to 28 in copper, TiN and AuAl₂, and in an earlier test by 38 in VN."}, "notes": ["The spectrum is that of independent particles, without local fields or spin–orbit coupling. The free electrons' damping isn't calculated, but taken as 0.1 eV. The transitions between bands are smeared by 0.1 eV, and their lifetimes, which would smooth peaks and dips, are left out.", "A reflectance is a flat surface's at normal incidence, and the colour is that of its mirror reflection in daylight. They and ε are means over polarisations. The film is free-standing and has that mean ε, and the sunlight is AM1.5G. The sphere is far smaller than the wavelength, and a value for a range is a mean over photon energy.", "r²SCAN puts the filled d bands of Cu too high, so any transitions from them begin too low, in a true metal by some tenths of an eV.", "The remaining notes are on the crystal's structure and ground state.", "r²SCAN puts Cu's and Ag's filled d levels too high, so such a compound's gap is typically 0.6 to 1.1 eV too narrow, and can close."], "caution": "Some of these results are doubtful; see the notes after them.", "values": {"unscreened_plasma_energy_of_free_electrons_eV": null, "polarisation_of_plasmon_and_onset": "none, as they are those of the mean ε", "lowest_plasmon_eV": null, "interband_onset_eV": null, "reflectance_percent": {"450 nm": 37, "550 nm": 31, "633 nm": 27, "650 nm": 27}, "permittivity_at_633_nm": {"ε1": 8.3, "ε2": 4.6}, "interband_ε2": {"0.5 eV": 4.2, "0.75 eV": 6.6, "1 eV": 19, "1.25 eV": 14, "1.5 eV": 6.1, "2 eV": 4.6, "3 eV": 9.4, "5 eV": 4.8}, "colour_CIELAB": {"L*": 62, "a*": -1, "b*": -8, "C*": 8}, "sunlight_absorbed_by_an_opaque_piece_percent": 65, "daylight_through_a_10_nm_film_percent": 52, "width_of_hyperbolic_range_eV": 0.0, "absorption_of_a_small_sphere_in_water_um2_per_um3": {"400 to 700 nm": 9.3, "700 to 1350 nm": 6.7}, "mean_interband_ε2_from_800_to_2500_nm": 11}, "structure": {"cell": {"a": 5.463, "c": 10.349}, "sites": [["Cu", "4d", 0, 0.5, 0.25], ["Au", "2a", 0, 0, 0], ["As", "2b", 0, 0, 0.5], ["S", "8i", 0.2312, 0.2312, 0.3675]], "relaxed_in": "r²SCAN", "starting_structure": "a calculated one from the Alexandria database"}, "ground_state": {"method": "r²SCAN", "program": "dft", "energy_above_hull_meV_per_atom": 103, "magnetic_order": "none"}, "notes_on_the_results": {"notes": ["In this method it is a semimetal, whose few free carriers depend on how the Fermi level is smeared. Their plasma energy comes out about 0.1 eV, which is too rough to count as a value, and the plasmon gets none either.", "Up to 8 eV, the mean ε₂ of the transitions between bands has local peaks of 21 at 1.1 eV, 11 at 2.8 eV, 6.8 at 5.6 eV and 8.5 at 7.6 eV. It is already over 1 at 0.3 eV, the lowest energy that is looked at, so no onset is given.", "At 633 nm, depending on the polarisation, it reflects 26% across c and 31% along c, a contrast of 5 points.", "Between 0.5 and 5 eV, a small sphere of it in water absorbs with its most prominent peak at 4.20 eV, where its cross-section for each volume is 43 μm² per μm³ and ε is 0.44 + 6.2i for the polarisation that absorbs most. The sphere's plasmon needs ε₁ near −3.5 and a small ε₂.", "From 7.91 eV to 8 eV, the highest that is looked at, ε₁ is negative for one polarisation and positive for another. But to count as hyperbolic it has to be larger in size than ε₂ in both, and no such range is 0.05 eV wide. Within that stretch it comes nearest at 7.99 eV, where ε is 0.58 + 4.8i across c and −2.0 + 5.1i along c."]}, "run_times": {"this_property": ["r²SCAN single point with independent-particle optics (8 atoms, 432 k-points, 94 bands, k·p interpolation between the k-points): 84 s on 4 vCPUs (AMD EPYC)."]}}